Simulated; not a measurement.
{"defect": "interstitial H", "place": "2.3 Å into the amorphous Al₂O₃ from interface 2, amorphous Si₃N₄ over amorphous Al₂O₃", "stack": "amorphous Al₂O₃ on amorphous Si₃N₄", "series": ["interstitial H in a stack of amorphous Al₂O₃ on amorphous Si₃N₄, by its depth at interface 2, amorphous Si₃N₄ over amorphous Al₂O₃"], "model": "The clean cell has 256 atoms and is 11.0 × 11.0 Å in the plane. It repeats 12 Å of amorphous Si₃N₄ and 11 Å of amorphous Al₂O₃, with no vacuum. The periodic stack has 12 Å of amorphous Si₃N₄ and 11 Å of amorphous Al₂O₃, with two abrupt interfaces and no hydrogen. Both glasses were melted and quenched together, with walls to keep their atoms from mixing, on the learned potential NEP89, and then annealed on the learned potential PET-MAD, while a restraint kept the layers from polarising along the normal. This one was chosen from 8 that r²SCAN relaxed, by their energies, gaps, built-in fields and odd coordinations. r²SCAN aged it by keeping whichever of 280 local disturbances lowered it, and relaxed its atoms and its period at a fixed area. It keeps a mean in-plane compression of 3 GPa, the interfaces' own included. The disorder of so small a cell leaves a built-in field of about 0.4 V/nm in the amorphous Si₃N₄ and 0.8 V/nm in the amorphous Al₂O₃, in r²SCAN. It is one model of many possible local structures. Its offsets depend much on the model, and shouldn't be taken for a real stack's. It puts Al₂O₃'s conduction edge over 1 eV under Si₃N₄'s, where this study's stacks of each on Si imply about 0.3 eV.", "method": "Plane-wave PAW DFT in our DFT code, with waves that fade out about a cutoff of 510 eV and end at 561, the one k-point (¼, ¼, ¼) and 0.01 eV of Gaussian smearing. The meta-GGA r²SCAN and the screened hybrid HSE06 each relaxed all the atoms, at a fixed lattice. The learned potential PET-MAD, which knows no charge, relaxed 112 starts near this site and proposed 32 forms. Rough neutral single points, and then the relaxed states' orbitals, suggested which charges could be stable with the Fermi level between about -1.6 and 3.4 eV on HSE06's scale below. No charge past ±4 was tried, nor past ±2 in a cell that differs from the clean one only by an O atom or an added H. r²SCAN relaxed the likeliest forms, and some that were built by rule, with the charge +1, 0 or −1. In each charge that it held, it also relaxed any new form among the lowest two that another learned potential found from those forms and 32 or more distortions. That search had two rounds, whose starts and forms are counted together, repeats included. The second had more and other distortions, and handed up to twice as many forms to r²SCAN. A state had counted only by a dangling bond that the defect had made further out, so its charge and those beside it then had two more rounds of the search from distortions. HSE06 relaxed the lowest of them and further starts, with the charge +1, 0 or −1. Each charge's lowest state was then solved again, in every functional, with a free spin and a search for lower electronic states. A charge counts only if it stays at the defect. Its periodic images are removed by this study's own solution of Komsa and Pasquarello's model, with a Gaussian charge and a fitted dipole between layers of calculated permittivity, lined up at the far atoms. As a check, HSE06 relaxed each state again in a cell of twice the area, without that search. A layer's band edges are calculated apart, in the same functional on a k-mesh, and lined up by the potential at its inner atoms. They are the bulk material's, and lack a thin layer's confinement, though a monolayer's are those of the lone sheet. A crystal's have r²SCAN's shift from spin–orbit coupling, which nothing else has, and a glass's lie in the tails of its bands. No energy has vibrations or temperature.", "known_errors": "Against 10 measured levels of dangling bonds at Si and SiC under SiO₂, HSE06 was 0.58 eV off on average (28% of the gap). That failed our check, as it did no better between like cases than predicting no change. On Si its +1/0 levels were on average 0.31 eV too low (28%), and its 0/−1 levels 0.13 eV too high (12%). On SiC those of a C adatom over a second-layer C, which may not be the measured centre, were 2.01 eV too high (62%). Against 46 measured levels of main-group defects in bulk crystals, placed in the middle of such stacks' channels, HSE06 gave a value for 43, and was 0.13 eV off on average (7% of the gap). That missed our marks, but beat predicting no change between like cases. Against 24 measured levels of transition metals placed likewise, HSE06 was 0.18 eV off on average (13% of the gap). That passed our check. Against 9 measured levels in insulators, which are less surely assigned, HSE06 gave a value for 7, and was 0.54 eV off on average (8% of the insulator's calculated gap), mostly too low. That missed our marks, but beat predicting no change between like cases. Against 36 measured valence offsets at insulators, HSE06 was 0.73 eV off on average (36% of their size), mostly too low. That missed our marks, but beat predicting no change between like cases. HSE06's isotropic hyperfine couplings were a median of 22% from 9 measured ones. That missed our marks, but beat predicting no change between like cases. This stack's HSE06 barrier for electrons from amorphous Si₃N₄ into amorphous Al₂O₃, as a mean over its interfaces, is 1.60 eV (29% of the latter layer's calculated gap) under the difference of their measured barriers on Si, and has the opposite sign, so which side's band edge is the higher is probably wrong here. At the nitride's K centre (a dangling bond on Si with three N behind it), HSE06 had the neutral's spin on that Si, as measured, at 6 of 6 sites, and the measured negative U at 2 of 6 sites (with no value at 1). The mean of its two levels was 1.22 eV too low (27% of the gap). This is no independent check. A 4×4 k-mesh moved r²SCAN's formation energies of seven defects by up to 0.03 eV (about 1%) in a stack on Si that is 12 Å wide, and a Si vacancy's by 0.18 eV (about 5%) in one of 11 Å. The search for forms had one round unless the method says two, and it can miss a lower one, above all in a glass. After one round, a harder search put some charge over 0.1 eV lower in r²SCAN in 18 of 70 random defects, by 0.55 eV on average (19% of those formation energies) and up to 1.3. After two, a third round did so in 8 of 50 others, by 0.47 eV on average (23% of those formation energies) and up to 1.0. A state with fewer than two unpaired electrons had our DFT code's light search for lower electronic states, and its standard one lowered none of 180 such states. In 139 defects, VASP's r²SCAN levels on the same structures differed by 0.02 eV on average (0.8% of the first layer's HSE06 gap).", "notes": ["In HSE06's charge 0 the H is no atom or hydride, but still a proton on an anion, and each electron beyond charge +1 lies on the stack's own atoms beside it.", "In HSE06 the conduction band of amorphous Al₂O₃ reaches into the gap of amorphous Si₃N₄, to 3.18 eV, so a level or a Fermi level over that lies in that band."], "conventions": "Edges, levels and orbitals count from each functional's own valence edge of amorphous Si₃N₄, where that layer comes nearest to the defect. A formation energy has the Fermi level there, and exchanges atoms with H₂ molecules. Atoms keep their numbers in the clean stack. The near atoms' places count from the defect's centre, with z across the layers. Each is at its periodic image nearest that, so a bond may cross the cell's edge. An IAO charge is an atom's charge in our DFT code's intrinsic atomic orbitals. A distortion includes any shift of whole layers against each other, which so small a cell can exaggerate.", "band_edges_eV": {"HSE06": {"amorphous Si₃N₄": {"valence": 0.0, "conduction": 4.44}, "amorphous Al₂O₃": {"valence": -2.25, "conduction": 3.18}}, "HISS": {"amorphous Si₃N₄": {"valence": 0.0, "conduction": 5.27}, "amorphous Al₂O₃": {"valence": -2.46, "conduction": 4.05}}, "TASK": {"amorphous Si₃N₄": {"valence": 0.0, "conduction": 4.51}, "amorphous Al₂O₃": {"valence": -2.2, "conduction": 3.91}}, "r²SCAN": {"amorphous Si₃N₄": {"valence": 0.0, "conduction": 3.55}, "amorphous Al₂O₃": {"valence": -2.03, "conduction": 2.34}}}, "lowest held charges as the Fermi level rises through the gap of amorphous Si₃N₄": {"HSE06": ["+1", "−1"], "HISS": ["+1", "−1"], "TASK": ["+1", "−1"], "r²SCAN": ["+1", "−1"]}, "charge_transition_levels": [{"charges": "+1/0", "eV": {"HSE06": 2.31, "HISS": 2.88, "TASK": 1.77, "r²SCAN": 1.57}, "against amorphous Si₃N₄": {"in the gap": ["HSE06", "HISS", "TASK", "r²SCAN"]}, "in_HSE06": {"both_charges_can_be_the_lowest": false, "note": "The two charges differ in their bonds, so the distortion and any relaxation energy include that rebonding, which may have a barrier.", "from the edges of amorphous Si₃N₄, eV": {"over_valence": 2.31, "under_conduction": 2.13}, "from the edges of amorphous Al₂O₃, eV": {"over_valence": 4.56, "under_conduction": 0.87}, "at the fixed atoms of charge 0": {"vertical_level_eV": 0.36, "relaxation_energy_eV": 1.95}}}, {"charges": "+1/−1", "eV": {"HSE06": 1.81, "HISS": 2.27, "TASK": 1.15, "r²SCAN": 1.12}, "against amorphous Si₃N₄": {"in the gap": ["HSE06", "HISS", "TASK", "r²SCAN"]}, "in_HSE06": {"both_charges_can_be_the_lowest": true, "mass_weighted_distortion_angstrom_root_u": 7.5, "note": "The two charges differ in their bonds, so the distortion and any relaxation energy include that rebonding, which may have a barrier.", "from the edges of amorphous Si₃N₄, eV": {"over_valence": 1.81, "under_conduction": 2.64}, "from the edges of amorphous Al₂O₃, eV": {"over_valence": 4.06, "under_conduction": 1.38}, "eV in a cell of twice the area": 1.79}}, {"charges": "0/−1", "eV": {"HSE06": 1.3, "HISS": 1.67, "TASK": 0.54, "r²SCAN": 0.68}, "against amorphous Si₃N₄": {"in the gap": ["HSE06", "HISS", "TASK", "r²SCAN"]}, "in_HSE06": {"both_charges_can_be_the_lowest": false, "note": "The two charges differ in their bonds, so the distortion and any relaxation energy include that rebonding, which may have a barrier.", "from the edges of amorphous Si₃N₄, eV": {"over_valence": 1.3, "under_conduction": 3.14}, "from the edges of amorphous Al₂O₃, eV": {"over_valence": 3.56, "under_conduction": 1.88}}}], "U = E(q+1) + E(q−1) − 2E(q), in eV, by q": {"0": {"HSE06": -1.01, "HISS": -1.21, "TASK": -1.22, "r²SCAN": -0.89}}, "charge_states": [{"charge": "+1", "formation_energy_eV": {"HSE06": -0.89, "HISS": -1.4, "r²SCAN": -0.16}, "in_HSE06": {"net_spin_moment_mu_B": 0, "atoms": [{"atom": "H257", "bonds_angstrom": {"O190": 0.974}, "iao_charge": 0.39}, {"atom": "Al175", "bonds_angstrom": {"O194": 1.85, "O212": 1.857, "N103": 1.895, "O196": 1.925}, "bond_angles_degrees": [81.5, 95.2, 102.4, 109.6, 128.1, 141.1], "iao_charge": 1.31, "iao_charge_in_the_clean_stack": 1.29}, {"atom": "O190", "bonds_angstrom": {"H257": 0.974, "Al131": 1.839, "Al152": 2.064}, "bond_angles_degrees": [100.4, 105.6, 120.0], "iao_charge": -0.74, "iao_charge_in_the_clean_stack": -0.89}], "new_bonds_angstrom": {"O190–H257": 0.97}, "broken_bonds_angstrom": {"Al175–O190": 2.3}, "largest_move_of_a_host_atom_angstrom": {"within 5 Å": 0.25, "beyond": 0.12}, "included_correction_for_periodic_images_eV": 0.13, "near_atoms_angstrom": {"H257": [0.09, 0.15, 0.09], "O190": [-0.29, 0.07, 0.98], "O223": [0.01, 0.39, -1.95], "O184": [1.69, 1.26, -0.26], "O196": [-1.02, -1.95, -0.45], "Al131": [0.83, 1.17, 1.93], "Al152": [-2.29, 0.55, 0.78], "Al160": [-0.52, -1.24, -2.14], "O199": [-1.83, 1.98, -0.22], "Al175": [-1.09, -2.04, 1.47], "Al128": [-0.93, 1.94, -1.78], "Al142": [2.9, 0.0, 0.27], "Al146": [1.89, 0.77, -2.12], "O233": [2.65, -0.74, -1.51], "O212": [-2.2, -0.71, 2.12], "O209": [0.44, 2.91, 1.46], "O200": [-3.29, -0.45, -0.34], "O194": [0.49, -2.93, 1.88], "N103": [-1.81, -3.42, 2.55]}}, "change of HSE06's formation energy in a cell of twice the area, eV": 0.01, "higher_forms_without_the_electronic_search": {"r²SCAN": [{"eV_higher": 0.17, "net_spin_moment_mu_B": 0, "new_bonds_angstrom": {"Si28–N63": 2.15, "N122–Al175": 2.17, "O190–H257": 0.99}, "broken_bonds_angstrom": {"Al152–O190": 2.42, "Al175–O196": 3.15}}, {"eV_higher": 0.28, "net_spin_moment_mu_B": 0, "new_bonds_angstrom": {"Si28–N63": 2.18, "N122–Al175": 2.15, "O196–H257": 1.01}, "broken_bonds_angstrom": {"Al175–O196": 3.18}}, {"eV_higher": 0.49, "net_spin_moment_mu_B": 0, "new_bonds_angstrom": {"Si27–N114": 2.12, "N122–Al175": 2.14, "O194–H257": 0.99}, "broken_bonds_angstrom": {"Si27–O194": 3.15, "Al175–O196": 3.2}}]}}, {"charge": "0", "formation_energy_eV": {"HSE06": 1.42, "HISS": 1.48, "r²SCAN": 1.4}, "in_HSE06": {"net_spin_moment_mu_B": 1, "atoms": [{"atom": "H257", "bonds_angstrom": {"O190": 0.974}, "iao_charge": 0.4}, {"atom": "Al160", "bonds_angstrom": {"O222": 1.795, "O223": 1.808, "O214": 1.822}, "bond_angles_degrees": [103.7, 107.6, 110.7], "iao_charge": 0.98, "iao_charge_in_the_clean_stack": 1.38}, {"atom": "O196", "bonds_angstrom": {"Al144": 1.762, "Al175": 1.806, "Al170": 2.014}, "bond_angles_degrees": [101.3, 112.0, 129.5], "iao_charge": -0.91, "iao_charge_in_the_clean_stack": -0.88}, {"atom": "Al175", "bonds_angstrom": {"O196": 1.806, "O194": 1.862, "O212": 1.868, "N103": 1.879}, "bond_angles_degrees": [81.8, 96.8, 98.6, 114.4, 127.1, 138.1], "iao_charge": 1.31, "iao_charge_in_the_clean_stack": 1.29}, {"atom": "O190", "bonds_angstrom": {"H257": 0.974, "Al131": 1.842, "Al152": 1.996}, "bond_angles_degrees": [105.4, 106.4, 120.9], "iao_charge": -0.75, "iao_charge_in_the_clean_stack": -0.89}], "new_bonds_angstrom": {"Al170–O196": 2.01, "O190–H257": 0.97}, "broken_bonds_angstrom": {"Al160–O196": 3.15, "Al175–O190": 2.39}, "largest_move_of_a_host_atom_angstrom": {"within 5 Å": 1.09, "beyond": 0.11}, "hirshfeld_spins": {"Al160": 0.51}, "hyperfine_couplings_MHz": [{"atom": "Al160", "isotope": "Al-27", "isotropic": 1102.8, "principal_values": [1061.4, 1061.5, 1185.5]}, {"atom": "O214", "isotope": "O-17", "isotropic": -83.2, "principal_values": [-96.0, -77.2, -76.5]}, {"atom": "O222", "isotope": "O-17", "isotropic": -46.5, "principal_values": [-57.3, -41.3, -40.7]}, {"atom": "O223", "isotope": "O-17", "isotropic": -36.3, "principal_values": [-47.3, -30.9, -30.7]}], "localised_orbitals": [{"eV": 1.09, "spin": "up", "filling": 1.0, "share_on_the_near_atoms": 0.59, "largest_shares": {"Al160": 0.54}}], "included_correction_for_periodic_images_eV": -0.01, "near_atoms_angstrom": {"H257": [0.0, 0.0, 0.0], "O190": [-0.33, 0.04, 0.91], "O223": [0.01, 0.41, -1.98], "O184": [1.68, 1.26, -0.21], "Al131": [0.83, 1.14, 1.84], "O196": [-0.97, -2.19, -0.31], "Al152": [-2.27, 0.5, 0.75], "O199": [-1.83, 1.99, -0.22], "Al128": [-0.91, 1.95, -1.77], "Al175": [-1.13, -2.14, 1.49], "Al146": [1.87, 0.77, -2.08], "Al142": [2.94, 0.01, 0.28], "O233": [2.69, -0.7, -1.48], "O212": [-2.21, -0.75, 2.13], "O209": [0.44, 2.9, 1.45], "O200": [-3.22, -0.51, -0.39], "Al160": [-0.48, -0.9, -3.14], "Al144": [-2.53, -2.0, -1.12], "O194": [0.48, -2.96, 1.93], "O222": [0.43, -2.41, -2.81], "O214": [-2.21, -1.34, -2.75], "Al170": [-0.1, -3.58, -1.48], "N103": [-1.82, -3.48, 2.61]}}, "higher_forms_without_the_electronic_search": {"HSE06": [{"eV_higher": 0.11, "net_spin_moment_mu_B": 1, "new_bonds_angstrom": {"N103–H257": 1.02, "Al170–O196": 1.89}, "broken_bonds_angstrom": {"Al175–O196": 2.52}}, {"eV_higher": 0.99, "net_spin_moment_mu_B": 1, "new_bonds_angstrom": {"Al170–O196": 1.94, "Al175–H257": 1.7}, "broken_bonds_angstrom": {"Al175–O196": 2.63}}, {"eV_higher": 1.41, "net_spin_moment_mu_B": 1, "new_bonds_angstrom": {"Al162–O206": 1.95, "Al170–O196": 1.97, "O194–H257": 0.97}, "broken_bonds_angstrom": {"Si27–O194": 2.9, "Al162–O194": 2.52, "Al175–O196": 2.63}}], "r²SCAN": [{"eV_higher": 0.39, "net_spin_moment_mu_B": 1, "new_bonds_angstrom": {"O196–H257": 0.98}, "broken_bonds_angstrom": {"Al160–O196": 3.15}}, {"eV_higher": 1.42, "net_spin_moment_mu_B": 1, "new_bonds_angstrom": {"Al162–O206": 1.95, "O194–H257": 0.97}, "broken_bonds_angstrom": {"Si27–O194": 2.9, "Al162–O194": 2.52, "Al175–O196": 2.58}}]}}, {"charge": "−1", "formation_energy_eV": {"HSE06": 2.72, "HISS": 3.14, "r²SCAN": 2.08}, "in_HSE06": {"net_spin_moment_mu_B": 0, "atoms": [{"atom": "H257", "bonds_angstrom": {"Al175": 1.538, "Al144": 1.629}, "bond_angles_degrees": [136.1], "iao_charge": -0.28}, {"atom": "Al175", "bonds_angstrom": {"H257": 1.538, "O212": 1.893, "O190": 1.911, "O194": 1.914, "N103": 1.953}, "iao_charge": 1.2, "iao_charge_in_the_clean_stack": 1.29}, {"atom": "O196", "bonds_angstrom": {"Al160": 1.745, "Al144": 1.794, "Al170": 1.858}, "bond_angles_degrees": [94.0, 95.8, 114.9], "iao_charge": -0.93, "iao_charge_in_the_clean_stack": -0.88}], "new_bonds_angstrom": {"Al144–H257": 1.63, "Al170–O196": 1.86, "Al175–H257": 1.54}, "broken_bonds_angstrom": {"Al175–O196": 2.79}, "largest_move_of_a_host_atom_angstrom": {"within 5 Å": 0.54, "beyond": 0.18}, "included_correction_for_periodic_images_eV": 0.12, "near_atoms_angstrom": {"O190": [-0.48, -0.13, 1.17], "O184": [1.63, 1.24, -0.24], "O223": [0.05, 0.44, -2.12], "Al131": [0.7, 1.03, 1.83], "O196": [-0.63, -2.1, -0.91], "Al152": [-2.26, 0.52, 0.9], "Al128": [-0.91, 1.89, -1.66], "O199": [-1.81, 1.98, -0.13], "Al160": [-0.43, -1.2, -2.4], "Al175": [-1.14, -1.81, 1.81], "Al142": [2.87, -0.01, 0.26], "Al146": [1.87, 0.74, -2.12], "O233": [2.63, -0.76, -1.51], "H257": [-2.19, -2.2, 0.75], "Al144": [-2.41, -1.92, -0.84], "O209": [0.4, 2.87, 1.46], "O200": [-3.23, -0.41, -0.35], "O212": [-2.43, -0.55, 2.39], "O194": [0.43, -2.89, 1.95], "Al170": [-0.03, -3.7, -1.65], "N103": [-1.83, -3.35, 2.79]}}, "change of HSE06's formation energy in a cell of twice the area, eV": -0.03, "higher_forms_without_the_electronic_search": {"r²SCAN": [{"eV_higher": 0.06, "net_spin_moment_mu_B": 0, "new_bonds_angstrom": {"N103–Al144": 2.25, "Al144–O193": 1.88, "Al144–O212": 1.88, "Al144–H257": 1.54, "Al175–H257": 1.51}, "broken_bonds_angstrom": {"N103–Al175": 3.13, "Al139–O193": 2.55, "Al144–O196": 3.61, "Al144–O214": 4.38, "Al175–O212": 3.04}}, {"eV_higher": 0.87, "net_spin_moment_mu_B": 0, "new_bonds_angstrom": {"Si25–O247": 1.76, "Al136–H257": 1.8, "Al171–H257": 1.85}, "broken_bonds_angstrom": {"N97–Al141": 2.88, "Al136–O247": 2.88}}, {"eV_higher": 0.93, "net_spin_moment_mu_B": 0, "new_bonds_angstrom": {"Si25–O247": 1.76, "N122–Al175": 2.33, "Al136–H257": 1.66, "Al162–H257": 1.84}, "broken_bonds_angstrom": {"N97–Al141": 2.99, "Al136–O194": 2.59, "Al136–O202": 2.41, "Al136–O247": 2.94, "Al175–O196": 3.17}}, {"eV_higher": 1.1, "net_spin_moment_mu_B": 0, "new_bonds_angstrom": {"Al131–H257": 1.73, "Al142–H257": 1.73}}, {"eV_higher": 1.15, "net_spin_moment_mu_B": 0, "new_bonds_angstrom": {"Al140–O222": 2.05, "Al140–H257": 1.75, "Al160–O190": 1.8, "Al160–H257": 1.51}, "broken_bonds_angstrom": {"Al140–O255": 2.57, "Al160–O214": 3.13, "Al160–O222": 2.85, "Al175–O190": 2.42}}, {"eV_higher": 1.21, "net_spin_moment_mu_B": 0, "new_bonds_angstrom": {"Al144–H257": 1.7, "Al175–O181": 2.06, "Al175–O193": 1.94, "Al175–H257": 1.56}, "broken_bonds_angstrom": {"Al139–O193": 2.76, "Al175–O190": 3.49, "Al175–O194": 3.41, "Al175–O196": 3.48}}, {"eV_higher": 1.6, "net_spin_moment_mu_B": 0, "new_bonds_angstrom": {"O190–H257": 0.98}, "broken_bonds_angstrom": {"Al160–O196": 3.34}}, {"eV_higher": 1.87, "net_spin_moment_mu_B": 0, "new_bonds_angstrom": {"O196–H257": 0.98}, "broken_bonds_angstrom": {"Al160–O196": 3.33}}, {"eV_higher": 3.32, "net_spin_moment_mu_B": 0, "new_bonds_angstrom": {"Al162–O206": 1.96, "O194–H257": 0.97}, "broken_bonds_angstrom": {"Si27–O194": 3.03, "Al162–O194": 2.42, "Al175–O196": 2.63}}]}}], "agreement_of_the_functionals": {"formation_energies_of_one_sign": "3 of 3"}, "run_times": ["r²SCAN relaxation in our DFT code (256 atoms): 40 s on 16 vCPUs (AMD EPYC).", "search of the defect's forms with the learned potential PET-MAD, 2 runs (257 atoms): 510 to 605 s each on 16 vCPUs (Intel Xeon).", "r²SCAN single point with a search for lower states in our DFT code (256 atoms): 75 s on 16 vCPUs (AMD EPYC).", "r²SCAN rough single points on the proposed forms in our DFT code, 8 runs (257 atoms): 87 to 100 s each on 16 vCPUs (AMD EPYC 9755, Intel Xeon 6975P-C).", "r²SCAN relaxation in our DFT code, 37 runs (256 to 257 atoms): 10 to 19 s each on one H100.", "relaxations with a learned potential, and not DFT, 10 runs (257 atoms): 10 to 27 s each on one shared H100.", "r²SCAN single point with a search for lower states in our DFT code, 6 runs (257 atoms): 10 to 18 s each on one H100.", "HSE06 relaxation in our DFT code (256 atoms): 243 s on 16 vCPUs (AMD EPYC).", "HSE06 single point with a search for lower states in our DFT code (256 atoms): 25 s on one H200.", "HSE06 relaxation in our DFT code, 9 runs (257 to 513 atoms): 13 to 57 s each on one H100.", "HSE06 single point with a search for lower states in our DFT code, 5 runs (257 atoms): 26 to 36 s each on one H100.", "HISS single point with a search for lower states in our DFT code, 3 runs (257 atoms): 41 to 42 s each on one H100.", "HISS single point with a search for lower states in our DFT code (256 atoms): 45 s on one H200.", "TASK single point with a search for lower states in our DFT code, 3 runs (257 atoms): 10 to 12 s each on one H100.", "TASK single point with a search for lower states in our DFT code (256 atoms): 76 s on 16 vCPUs (AMD EPYC).", "HSE06 relaxation in our DFT code (512 atoms): 19 s on one H200."]}